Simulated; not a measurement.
{"formula": "KBH4", "space_group": "P4_2/nmc", "property": "electronic permittivity and Born charges", "method": {"name": "HSE06 perturbation theory, with the ions held, on the structure from r²SCAN", "program": "dft", "known_error": "In our tests of HSE06 on 19 crystals without moments, the electronic permittivity was typically 2% from the measured one, and at worst 35% too low."}, "notes": ["The indices and the reflectance, at normal incidence, hold well below the gap and above the vibrations, and the polarisability is by Clausius and Mossotti's relation. A single permittivity is a mean over directions, and the single index and the reflectance follow from the mean electronic permittivity. The principal indices are listed lowest first, and the birefringence is their spread.", "Tensors have x along a and y in the plane of a and b, and a Born tensor is that of the atom at its site's listed position, with a row for each direction of the field.", "The structure's stability wasn't tested in HSE06.", "The remaining notes are on the crystal's structure and ground state.", "The gap in r²SCAN is typically 20 to 30% too narrow, by our tests."], "values": {"electronic_permittivity": 2.25, "refractive_index": 1.5, "principal_refractive_indices": [1.497, 1.502, 1.502], "birefringence": 0.006, "reflectance_below_the_gap": 0.04, "electronic_polarisability_Å3_per_formula_unit": 5.04, "electronic_permittivity_tensor": [[2.26, 0, 0], [0, 2.26, 0], [0, 0, 2.24]], "born_charges_e": [{"site": "K", "mean": 1.13}, {"site": "B", "mean": 0.26, "tensor": [[0.27, 0, 0], [0, 0.27, 0], [0, 0, 0.24]]}, {"site": "H", "mean": -0.35, "tensor": [[-0.2, 0, 0], [0, -0.5, -0.22], [0, -0.21, -0.34]]}]}, "measured": ["Measured on KBH4 (Fm-3m): refractive index 1.494.", "Measured on KBH4 (cubic, Fm-3m): refractive index 1.494 (at 589 nm, 298 K)."], "structure": {"origin_choice": 2, "cell": {"a": 4.676, "c": 6.555}, "sites": [["K", "2a", 0.75, 0.25, 0.75], ["B", "2b", 0.75, 0.25, 0.25], ["H", "8g", 0.25, 0.5362, 0.6423]], "relaxed_in": "r²SCAN", "starting_structure": "a measured one, of the deuterated compound, from the Crystallography Open Database"}, "ground_state": {"method": "r²SCAN", "program": "dft", "energy_above_hull_meV_per_atom": 0, "magnetic_order": "none"}, "run_times": {"this_property": ["HSE06 single point (12 atoms, 3×3×3 k-mesh): 11 s on 16 vCPUs (Intel Xeon).", "HSE06 DFPT permittivity and Born charges with their ground state (12 atoms, 3×3×3 k-mesh, further k-points of its own for the field's response): 15 s on 16 vCPUs (AMD EPYC).", "Together these used 6.9 vCPU-minutes."]}}